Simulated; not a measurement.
{"formula": "Ca2Mn7P4", "space_group": "Pmn2_1", "property": "relaxed structure and formation energy", "method": {"name": "r²SCAN", "program": "dft", "known_error": "On magnetic metals in our tests, it missed measured formation enthalpies by 0.08 eV per atom and volumes by 2% on average. Its competing phases and elements may have used any of our builds. Put on one zero, their energies agreed within 0.13 meV per atom in nine of ten, but about one magnetic run in fifty ended in another state."}, "notes": ["A learned potential took the relaxation's first steps, and DFT finished it. No distortion of lower symmetry was looked for, except any that an order of spins or orbitals brings, so the crystal may be unstable against one.", "The hull is built from a list of measured and predicted phases of these elements, in the same method. Most of those were relaxed by a learned potential and then loosely by DFT, which in a few left the potential's cell as it was.", "In our tests the cohesive energies of 22 transition metals missed by 0.4 eV per atom on average, and a compound carries its elements' errors in proportion.", "The states at the Fermi level are averaged over about 0.1 eV.", "A label such as Ca1 counts that element's sites, in the structure's order.", "Our list of phases has no other structure of this formula, so none was compared.", "A non-collinear magnetic order, of which none was calculated, may be lower.", "r²SCAN can give a metal moments that are too large, or that the real one lacks, and can choose the wrong order.", "r²SCAN's large moments on Mn made several metals' volumes over 5% too large in our tests."], "values": {"formation_energy_eV_per_atom": -0.666, "energy_above_hull_meV_per_atom": 94, "cohesive_energy_eV_per_atom": 3.77, "band_gap_eV": 0.0, "states_at_fermi_level_per_eV_per_atom": 0.68, "unenhanced_sommerfeld_coefficient_mJ_per_K2_per_mol_of_atoms": 1.61, "density_g_per_cm3": 4.73, "volume_Å3_per_atom": 15.88, "magnetic_order": "antiferromagnetic", "kind_of_order_is_decided_in_this_method": true, "net_moment_μB_per_formula_unit": 0.0, "dimensions_of_bonding": 3, "is_polar": true, "nearest_neighbours_Å": {"Mn–P": 2.35, "Ca–P": 2.88}, "neighbours": {"Ca1": "5 P (2 at 3.08, 2 at 3.12 and 1 at 3.20 Å) and 9 Mn at 3.20 to 3.39 Å", "Ca2": "6 P (2 at 2.88, 2 at 2.93 and 2 at 3.01 Å) [CaP₆ trigonal prism]", "Mn1 and Mn2": "3 P at 2.35 to 2.53 Å and 6 Mn at 2.63 to 2.89 Å", "Mn3": "4 P (1 at 2.38, 2 at 2.46 and 1 at 2.47 Å) and 4 Mn (2 at 2.67 and 2 at 2.74 Å) [MnP₄ tetrahedron, angles 99 to 116°]", "Mn4 and Mn6": "4 P at 2.40 to 2.51 Å and 5 Mn at 2.52 to 2.81 Å [MnP₄ tetrahedron, angles 101 to 116°]", "Mn5": "3 P (1 at 2.36 and 2 at 2.48 Å) and 7 Mn at 2.52 to 2.77 Å", "Mn7": "4 P (1 at 2.46, 2 at 2.51 and 1 at 2.66 Å) and 3 Mn (1 at 2.67 and 2 at 2.86 Å) [MnP₄ tetrahedron, angles 99 to 120°]", "P1": "6 Mn at 2.35 to 2.51 Å and 3 Ca (2 at 3.12 and 1 at 3.20 Å)", "P2": "7 Mn at 2.38 to 2.48 Å and 2 Ca at 2.93 Å", "P3": "7 Mn at 2.36 to 2.53 Å and 2 Ca at 2.88 Å", "P4": "5 Mn (3 at 2.46, 1 at 2.51 and 1 at 2.66 Å) and 4 Ca (2 at 3.01 and 2 at 3.08 Å)"}, "shortest_distances_of_other_pairs_Å": {"Ca–Ca": 3.81}, "lowest_mixture_of_other_formulas": [{"formula": "CaMn2P2", "space_group": "P-3m1", "share_of_atoms": 0.769, "formation_energy_eV_per_atom": -0.989, "structure_is_from": "the Materials Project"}, {"formula": "Mn", "share_of_atoms": 0.231}], "energy_above_that_mixture_meV_per_atom": 94}, "structure": {"cell": {"a": 3.81, "b": 9.851, "c": 10.999}, "sites": [["Ca", "2a", 0, 0.0681, 0], ["Ca", "2a", 0, 0.4341, 0.2145], ["Mn", "2a", 0, 0.0959, 0.6824], ["Mn", "2a", 0, 0.1842, 0.4323], ["Mn", "2a", 0, 0.4036, 0.9213], ["Mn", "2a", 0, 0.4358, 0.5124], ["Mn", "2a", 0, 0.7476, 0.0919], ["Mn", "2a", 0, 0.7621, 0.321], ["Mn", "2a", 0, 0.8326, 0.7394], ["P", "2a", 0, 0.0099, 0.2865], ["P", "2a", 0, 0.3394, 0.7129], ["P", "2a", 0, 0.6525, 0.8946], ["P", "2a", 0, 0.6898, 0.5347]], "relaxed_in": "r²SCAN", "before_relaxation": {"source": "a guess, made by putting other elements into another crystal's structure, and relaxing or resizing it with learned potentials", "space_group": "Pmn2_1", "cell": {"a": 3.787, "b": 9.719, "c": 10.93}, "sites": [["Ca", "2a", 0, 0.064, 0], ["Ca", "2a", 0, 0.4322, 0.2139], ["Mn", "2a", 0, 0.1061, 0.6894], ["Mn", "2a", 0, 0.1916, 0.4251], ["Mn", "2a", 0, 0.4023, 0.9219], ["Mn", "2a", 0, 0.4432, 0.5132], ["Mn", "2a", 0, 0.7323, 0.0934], ["Mn", "2a", 0, 0.7545, 0.326], ["Mn", "2a", 0, 0.8328, 0.7348], ["P", "2a", 0, 0.0042, 0.2786], ["P", "2a", 0, 0.3426, 0.713], ["P", "2a", 0, 0.6489, 0.898], ["P", "2a", 0, 0.6921, 0.535]]}}, "notes_on_the_results": {"notes": ["Through its 5 P, Ca1 shares edges with 3 Ca and 7 Mn, and corners with 6 Ca (Ca–P–Ca 142°) and 14 Mn. Through its 6 P, Ca2 shares faces with 2 Ca, edges with 1 Ca and 11 Mn, and corners with 2 Ca (Ca–P–Ca 142°) and 16 Mn. Through its 3 to 4 P, each Mn shares edges with 1 to 5 Ca and 3 to 5 Mn, and corners with 2 to 6 Ca and 10 to 14 Mn (Mn–P–Mn 65 to 143°).", "The formation energy is relative to fcc Ca, antiferromagnetic δ-Mn (lower in r²SCAN than its usual form) and black P (measured enthalpies usually start from red P or else from white P, which lies higher)."]}, "run_times": {"relaxation_and_ground_state": ["The learned potential PET-OMat, first guess at the structure, which DFT may not use (26 atoms): 8 s on 4 vCPUs (Intel Xeon).", "r²SCAN single point, 2 runs (26 atoms, spin-polarised): 54 s (24 k-points) and 72 s (32 k-points) on 4 vCPUs (Intel Xeon).", "r²SCAN single point, 100 runs (spin-polarised): from 16 s (26 atoms, 84 k-points, light settings) to 2.7 min (26 atoms, 90 k-points, light settings) on 16 vCPUs, summing to 72 min.", "r²SCAN relaxation, 14 runs (spin-polarised): from 64 s (26 atoms, 96 k-points, 7 steps) to 4.6 min (52 atoms, 60 k-points, 8 steps) on 16 vCPUs, summing to 33 min.", "r²SCAN single point with band energies (26 atoms, 240 k-points, bands at 180 k-points, spin-polarised): 5.3 min on 16 vCPUs (AMD EPYC).", "Together these used 30 vCPU-hours."]}}